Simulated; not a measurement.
{"formula": "CeAu2Al2", "space_group": "P4/nmm", "property": "electric field gradients and quadrupole couplings", "method": {"name": "r²SCAN", "program": "dft", "known_error": "These runs use the DFT code's usual PAW data, as the ground state did."}, "notes": ["The gradients are for atoms at rest. Vzz is the tensor's principal value of largest size. A coupling is the size of eQVzz/h, for the isotope's tabulated quadrupole moment Q (Stone, IAEA, INDC(NDS)-0833, 2021). A site's number counts its element's sites in the structure's order.", "Spin–orbit coupling is left out, which can move the gradients at and beside Ce and Au. In our tests it moved some heavy elements' by next to nothing, and Bi's in Bi₂Se₃ by over half.", "The gradients are those of the magnetic state, whose order, uneven filling of the orbitals or slight distortion can give a site a gradient or an asymmetry that the structure's symmetry forbids. Where it makes a site's atoms differ, the largest is given. An NQR line leaves out the hyperfine field of that order, which would split it.", "The remaining notes are on the crystal's structure and ground state.", "r²SCAN leaves the 4f electron of trivalent Ce at the Fermi level, which can make an insulator a metal. A partly filled 4f shell has several states in r²SCAN, and a calculation can end in one that is up to 0.1 eV per atom above the lowest.", "r²SCAN can give a metal moments that are too large, or that the real one lacks, and can choose the wrong order."], "caution": "Some of these results are doubtful; see the notes after them.", "values": {"sites": {"Ce": {"Vzz_1e21_V_per_m2": null}, "Au1": {"Vzz_1e21_V_per_m2": -11.6, "asymmetry": 0.01, "Vzz_axis": "along c", "isotope": "197Au", "quadrupole_coupling_size_MHz": 154, "highest_NQR_line_MHz": 76.9}, "Au2": {"Vzz_1e21_V_per_m2": 5.57, "asymmetry": 0.05, "Vzz_axis": "along c (towards a neighbouring Al)", "isotope": "197Au", "quadrupole_coupling_size_MHz": 73.6, "highest_NQR_line_MHz": 36.8}, "Al1": {"Vzz_1e21_V_per_m2": -0.71, "asymmetry": 0.01, "isotope": "27Al", "quadrupole_coupling_size_MHz": 2.51, "highest_NQR_line_MHz": 0.754}, "Al2": {"Vzz_1e21_V_per_m2": -0.13, "asymmetry": 0.31, "isotope": "27Al", "quadrupole_coupling_size_MHz": 0.469, "highest_NQR_line_MHz": 0.138}}}, "structure": {"origin_choice": 2, "cell": {"a": 4.429, "c": 10.401}, "sites": [["Ce", "2c", 0.25, 0.25, 0.2502], ["Au", "2a", 0.75, 0.25, 0], ["Au", "2c", 0.25, 0.25, 0.6295], ["Al", "2b", 0.75, 0.25, 0.5], ["Al", "2c", 0.25, 0.25, 0.8708]], "relaxed_in": "r²SCAN", "starting_structure": "a calculated one from the Materials Project"}, "ground_state": {"method": "r²SCAN", "program": "dft", "energy_above_hull_meV_per_atom": 0, "magnetic_order": "antiferromagnetic"}, "notes_on_the_results": {"notes": ["In 10²¹ V/m², Vzz comes out as +6.01 (asymmetry 0.03) at Ce. That isn't given as a value, since the f shell may be partly filled, and this calculation can't be relied on for which of its orbitals are filled.", "At Au1, a coarser mesh of k-points changes the gradient by 5%.", "By Löwdin's projections in the DFT code, Au1's d orbitals hold 9.58 electrons, and dxy + dx²−y² − (dxz + dyz)/2 − dz² is +0.02, with z along the axis of Vzz; Au2's d orbitals hold 9.52 electrons, and dxy + dx²−y² − (dxz + dyz)/2 − dz² is 0.00, with z along the axis of Vzz. These counts move charge from anions to cations, so they compare only between sites with like neighbours, and to about 0.03 electron. A positive imbalance makes Vzz more positive, but uneven p orbitals, which aren't counted, often outweigh it.", "The gradient at Au1 and Au2 is less sure than the known error says. Those of linear gold(I) were 11 to 38% too small, and those of square-planar gold(III) up to 1.9 mm/s off, most of all where the measured one is near zero.", "At Al1 and Al2, a coarser mesh of k-points may change the gradient by up to a quarter, or by 0.04 × 10²¹ V/m² where it is small."]}, "run_times": {"this_property": ["r²SCAN single point with electric field gradients (20 atoms, 486 k-points, spin-polarised): 4.9 min on 16 vCPUs (Intel Xeon).", "r²SCAN single point with electric field gradients on a coarser k-mesh as a check (20 atoms, 216 k-points, spin-polarised): 9.8 min on 4 vCPUs (Intel Xeon).", "r²SCAN single point (20 atoms, 216 k-points, spin-polarised): 65 s on 16 vCPUs (AMD EPYC).", "Together these used 2.2 vCPU-hours."]}}